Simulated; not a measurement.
{"formula": "MgHg3Te4", "space_group": "P-43m", "property": "spin–orbit splittings at the band edges", "method": {"name": "r²SCAN with spin–orbit coupling", "program": "dft", "known_error": "In our tests on 11 semiconductors with no atom heavier than tellurium, r²SCAN's split-off energies were typically 5% under the measured ones (in Carrier and Wei, arXiv:cond-mat/0403409), while its gaps are usually too narrow, and its spin splittings have had only one test against measurement (Sakano et al., arXiv:1205.3005)."}, "notes": ["The bands, and so the gap, were made self-consistent with spin–orbit coupling, with no atom moved.", "Coordinates of k are in the reciprocal axes of the conventional cell.", "The remaining notes are on the crystal's structure and ground state.", "The ground state's two gaps alone don't show whether spin–orbit coupling has inverted the bands.", "With spin–orbit coupling a gap in r²SCAN+rVV10 is usually too narrow, unless the bands are inverted, so it needn't be nearer the real one than the gap without."], "caution": "Some of these results are doubtful; see the notes after them.", "values": {"r²SCAN_gap_without_the_coupling_eV": 0.4, "r²SCAN_gap_with_the_coupling_eV": 0.16, "valence_top_at": "near k = (0.01, 0.01, 0.01)", "conduction_bottom_at": "Γ", "valence_spin_splitting_meV": 4, "conduction_spin_splitting_meV": 0, "conduction_spin_splitting_coefficient_α_eV_Å": "under 0.05"}, "structure": {"cell": {"a": 6.504}, "sites": [["Mg", "1a", 0, 0, 0], ["Hg", "3c", 0, 0.5, 0.5], ["Te", "4e", 0.2473, 0.2473, 0.2473]], "relaxed_in": "r²SCAN+rVV10", "starting_structure": "a calculated one, made by putting other elements into a structure from the Materials Project or the Crystallography Open Database and relaxing it with the learned potential PET-OMat"}, "ground_state": {"method": "r²SCAN+rVV10", "program": "dft", "energy_above_hull_meV_per_atom": 13, "magnetic_order": "none"}, "notes_on_the_results": {"notes": ["In so narrow a gap the coupling may have inverted the bands, which this calculation doesn't check.", "Without the coupling, the valence edge at Γ is a threefold level. With it, the edge there is fourfold, counting spins, and a twofold level lies 765 meV lower. That is large beside the gap at that point, which is 161 meV with the coupling and 403 meV without it. So the bands are near an inversion, and it isn't counted as a split-off energy.", "Without the coupling, the conduction edge isn't a threefold level that lies clear of the other bands, so it gets no split-off energy.", "Spins at the valence edge: the band's two branches lie 4.3 meV apart. The edge lies 0.017 Å⁻¹ from Γ, where time reversal makes them meet, and 1.2 meV higher than the band there. At Γ the level is fourfold, or nearly, so no one Rashba coefficient describes it. In the directions that were tried, a step of 0.004 Å⁻¹ parts the two levels nearest the gap as an α of up to 0.11 eV Å would, which doesn't count.", "Spins at the conduction edge: the band's two branches lie within 1 meV of each other. Near Γ they have no splitting that is linear in k, or one with a coefficient under 0.05 eV Å.", "The remaining notes are on the crystal's structure and ground state.", "In r²SCAN+rVV10, a gap as narrow as this crystal's is often half the real one, or less."]}, "run_times": {"this_property": ["r²SCAN single point, 2 runs (8 atoms): 3 s (32 k-points) and 5 s (128 k-points) on 4 vCPUs (AMD EPYC).", "r²SCAN single point with band energies, 2 runs (8 atoms, 5×5×5 k-mesh): 6 s (bands at 8 k-points) and 14 s (bands at 36 k-points) on 4 vCPUs (AMD EPYC).", "r²SCAN+SOC single point with band energies (8 atoms, 54 k-points, with a search for the band edges): 1.7 min on 16 vCPUs (AMD EPYC).", "Together these used 29 vCPU-minutes."]}}